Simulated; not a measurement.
{"title": "On bare α-MoO₃(010), SO₂Cl₂ hands one Cl to one Mo atom, while the rest of it bonds to an O atom", "sort": "barrier of a ligand's transfer to an oxide", "process": "A model of a step in thermal atomic layer etching. Materials and reagents are varied systematically, so this pair needn't be a known or workable etch.", "equation": "O* + SO₂Cl₂ → O–SO₂Cl* + Cl*", "notation": "A star marks what is bound to the surface. Each gas is the one written molecule, though some would condense or form dimers, as those of Al and Ga do strongly.", "surface": "bare α-MoO₃(010). The reacting atom is one of the top Mo atoms, chosen for its low coordination. It starts with 6 O as neighbours. Only paths that hand the ligand to that atom were searched.", "series": [{"series": "On oxides, SO₂Cl₂ hands one Cl to a metal atom, while the rest of it bonds to an O atom", "what_changes": "the surface", "here": "bare α-MoO₃(010)"}, {"series": "On bare α-MoO₃(010), a reagent hands one Cl to one Mo atom, while the rest of it bonds to an O atom", "what_changes": "the reagent", "here": "SO₂Cl₂"}], "method": {"slab": "The slab was cut from the bulk crystal, with one double layer of octahedra, of which the lower Mo and two in three of their O are held. For this record DFT relaxed all but the 27 held atoms of the slab's 72 (Mo₁₈O₅₄), in a periodic cell of 11.04 by 11.71 Å at 90° (1.29 nm²) that is 25 Å high.", "dft": "Plane-wave PAW DFT, with a cutoff of 540 eV (around which the plane waves fade out), the Γ point alone, Gaussian smearing of 0.02 eV and a dipole correction. Each gas is one molecule in a box, at the same cutoff. Structures were converged on r²SCAN+rVV10's own forces, to 0.03 eV/Å unless a doubt says otherwise, by our optimiser, in which a learned potential only chooses the next point. Each energy is then a single point with a search for lower electronic states, magnetic ones included. The values in HSE06-D3(BJ), rev-vdW-DF2, RPBE and ωB97M-V are such single points on r²SCAN+rVV10's structures, and not those methods' own minima or saddles. RPBE has no dispersion term, so can put a state that dispersion binds, as it does a large adsorbed molecule, far too high.", "search": "Paths were searched with the potential PET-MAD (PET-MAD-S 1.6, learned from r²SCAN without spin), with D3(BJ) added. From 16 choices of reacting atoms it relaxed 306 poses with the bonds half made, tried to climb from 47 of them to saddles, and drove the bonds from 20 other starts, and found 28 paths, repeats included. The choices were of these sorts: S goes to a terminal O of the same Mo atom; S goes to a bridging O of the same Mo atom; S goes to a terminal O that isn't bonded to that Mo atom; S goes to a bridging O that isn't bonded to that Mo atom. 2 of the lowest paths were then tried in DFT. The record gives one that runs downhill from the gas if there is one, and otherwise the lowest, preferring those without side reactions. Each saddle has a negative curvature in DFT, and was followed down on both sides. A lower path, or another reaction altogether, may exist. Any barrier between the gas and the path's start wasn't searched for in DFT.", "zero_point_terms": "They are harmonic, from the vibrations of 12 atoms at and around the reacting bonds, with all the others held.", "warnings": "The optimiser's points go through the program's interface for dynamics, which can warn of a trajectory's energy whenever the search jumps to an unrelated structure. A real change of electronic state at a given structure shows against its single point, and is then listed as a doubt."}, "known_errors": ["This sort of step hasn't been checked against measurements on surfaces.", "A search with twice the effort and another seed led DFT to a highest saddle or a product over 0.1 eV lower in 8 of 28 repeated cases (by up to 1.19 eV), and to another sort of outcome in 3. On bare oxides alone, it found a lower one in 4 of 7. A finer k-mesh changed 14 cases' energies by 0.003 eV on average (0.4% of their mean size), and by at most 0.01.", "Molecules and crystals passed our check of the changes between like cases, against measured or tabulated enthalpies, which include the vibrations that these energies lack. r²SCAN+rVV10's mean errors, with their shares of the enthalpies' mean size, were 0.17 eV (5%) for 19 sublimations of halides, 0.10 eV (9%) for 13 gaseous dimers and adducts, 0.31 eV (33%) for 9 gas reactions that each exchange two to four F for Cl (half of it from InF₃ alone) and 0.33 eV (35%) for 4 reactions that form gaseous acetylacetonates. In the first two groups its values mostly lie above the enthalpies. On r²SCAN+rVV10's structures the four shares were 4, 8, 50 and 52% in HSE06-D3(BJ); 11, 10, 39 and 46% in rev-vdW-DF2; 43, 42, 41 and 53% in RPBE; 4, 5, 35 and 24% in ωB97M-V.", "Energies are electronic ones, extrapolated to no smearing, with no zero-point, thermal or entropy terms and no spin–orbit coupling. They hold for this slab and coverage, and the slab's size wasn't varied for this case.", "Products in which the halogen has also taken the site of one of the surface's O weren't sought, so the series leave out the few that turned up. "], "doubts": ["The face's indices are those of the setting Pbnm. The slab is one sheet, which is too thin for a step that removes Mo.", "Some of these results are doubtful; see the notes after them."], "reacting_bonds": {"site_and_mechanism": "S goes to a terminal O of the same Mo atom", "bonds_to_form": ["Cl76–Mo55", "S73–O64"], "bonds_to_break": ["S73–Cl76"], "bonds_free_to_break_or_stay": ["O64–Mo55"]}, "outcome": "One saddle was found on the path.", "values": [{"quantity": "barrier", "definition": "The energy of the saddle less that of the path's start.", "eV": {"r²SCAN+rVV10": 2.43, "HSE06-D3(BJ)": 2.83, "rev-vdW-DF2": 2.3, "RPBE": 2.89, "ωB97M-V": 2.94}, "agreement": "The slab's 4 methods with dispersion span 0.64 eV, or 26% of r²SCAN+rVV10's value.", "zero_point_term_to_add_eV": {"r²SCAN+rVV10": -0.03}}, {"quantity": "saddle's energy from the gas", "definition": "The energy of the saddle less that of the reactants apart. It's negative where the saddle lies below the gas's level.", "eV": {"r²SCAN+rVV10": 2.05, "HSE06-D3(BJ)": 2.42, "rev-vdW-DF2": 2.03, "RPBE": 3.23, "ωB97M-V": 2.53}, "agreement": "The slab's 4 methods with dispersion agree on the sign, and span 0.50 eV, or 24% of r²SCAN+rVV10's value. RPBE, without dispersion, has the same sign as r²SCAN+rVV10.", "zero_point_term_to_add_eV": {"r²SCAN+rVV10": -0.01}}, {"quantity": "reverse barrier", "definition": "The energy of the saddle less that of the path's end.", "eV": {"r²SCAN+rVV10": 1.68, "HSE06-D3(BJ)": 2.03, "rev-vdW-DF2": 1.46, "RPBE": 1.58, "ωB97M-V": 1.95}, "agreement": "The slab's 4 methods with dispersion span 0.57 eV, or 34% of r²SCAN+rVV10's value.", "zero_point_term_to_add_eV": {"r²SCAN+rVV10": -0.04}}, {"quantity": "largest rise", "definition": "Each method's own largest rise from one state to a later one, between the reactants and the products, among the states that it calculated. In r²SCAN+rVV10 it's from the path's start to the saddle.", "eV": {"r²SCAN+rVV10": 2.43, "HSE06-D3(BJ)": 2.83, "rev-vdW-DF2": 2.3, "RPBE": 3.23, "ωB97M-V": 2.94}, "agreement": "The slab's 4 methods with dispersion span 0.64 eV, or 26% of r²SCAN+rVV10's value.", "zero_point_term_to_add_eV": {"r²SCAN+rVV10": -0.03}}, {"quantity": "adsorption energy", "definition": "The energy of the path's start less that of the reactants apart. It's negative where the gas binds, before it reacts. Only places near the reacting sites were searched.", "eV": {"r²SCAN+rVV10": -0.38, "HSE06-D3(BJ)": -0.41, "rev-vdW-DF2": -0.27, "RPBE": 0.34, "ωB97M-V": -0.41}, "agreement": "The slab's 4 methods with dispersion agree on the sign, and span 0.14 eV, or 37% of r²SCAN+rVV10's value. RPBE, without dispersion, has the opposite sign to r²SCAN+rVV10.", "zero_point_term_to_add_eV": {"r²SCAN+rVV10": 0.02}}, {"quantity": "reaction energy", "definition": "The energy of the path's end less that of the reactants apart. It's negative where the step releases energy. The product is the minimum in which this path ends, and may not be the lowest.", "eV": {"r²SCAN+rVV10": 0.37, "HSE06-D3(BJ)": 0.39, "rev-vdW-DF2": 0.58, "RPBE": 1.65, "ωB97M-V": 0.58}, "agreement": "The slab's 4 methods with dispersion agree on the sign, and span 0.21 eV, or 57% of r²SCAN+rVV10's value. RPBE, without dispersion, has the same sign as r²SCAN+rVV10.", "zero_point_term_to_add_eV": {"r²SCAN+rVV10": 0.04}}], "rate_constants": {"about": "log₁₀ of rates in s⁻¹ over one saddle at one site, by harmonic transition-state theory. Each takes its method's energies, and r²SCAN+rVV10's quantum vibrations of the atoms that the zero-point terms cover, with those under 50 cm⁻¹ raised to that. The spread is that of the methods with dispersion. It isn't the whole error, since tunnelling, other paths, anharmonic motion and the other atoms' entropy are left out. None is given where a barrier is too low for the theory, or from a molecule that the method binds by under 3kT. They haven't been checked against measurements, and aren't rates of growth or etching.", "tables": [{"of": "From the gas over the saddle. It's for a free site and an ideal gas at 1 Torr, and holds while adsorbed molecules mostly desorb again. None is given where they would mostly fill the site.", "rates": [{"celsius": 150, "log10_per_second": {"r²SCAN+rVV10": -24.3, "HSE06-D3(BJ)": -28.7, "rev-vdW-DF2": -24.1, "RPBE": -38.4, "ωB97M-V": -30.1}, "spread_in_decades": 6.0}, {"celsius": 250, "log10_per_second": {"r²SCAN+rVV10": -19.5, "HSE06-D3(BJ)": -23.1, "rev-vdW-DF2": -19.4, "RPBE": -30.9, "ωB97M-V": -24.2}, "spread_in_decades": 4.8}, {"celsius": 350, "log10_per_second": {"r²SCAN+rVV10": -16.3, "HSE06-D3(BJ)": -19.2, "rev-vdW-DF2": -16.1, "RPBE": -25.8, "ωB97M-V": -20.1}, "spread_in_decades": 4.0}]}, {"of": "From the path's start over the saddle. The molecule can desorb instead, so this doesn't rank gases by how readily they react.", "rates": [{"celsius": 150, "log10_per_second": {"r²SCAN+rVV10": -16.6, "HSE06-D3(BJ)": -21.3, "rev-vdW-DF2": -15.0, "RPBE": null, "ωB97M-V": -22.7}, "spread_in_decades": 7.7}, {"celsius": 250, "log10_per_second": {"r²SCAN+rVV10": -11.2, "HSE06-D3(BJ)": -14.9, "rev-vdW-DF2": -9.9, "RPBE": null, "ωB97M-V": -16.1}, "spread_in_decades": 6.2}, {"celsius": 350, "log10_per_second": {"r²SCAN+rVV10": -7.4, "HSE06-D3(BJ)": -10.6, "rev-vdW-DF2": -6.3, "RPBE": null, "ωB97M-V": -11.5}, "spread_in_decades": 5.2}]}, {"of": "Backwards from the path's end over the saddle.", "rates": [{"celsius": 150, "log10_per_second": {"r²SCAN+rVV10": -6.8, "HSE06-D3(BJ)": -10.9, "rev-vdW-DF2": -4.2, "RPBE": -5.6, "ωB97M-V": -10.1}, "spread_in_decades": 6.7}, {"celsius": 250, "log10_per_second": {"r²SCAN+rVV10": -3.0, "HSE06-D3(BJ)": -6.4, "rev-vdW-DF2": -0.9, "RPBE": -2.0, "ωB97M-V": -5.6}, "spread_in_decades": 5.5}, {"celsius": 350, "log10_per_second": {"r²SCAN+rVV10": -0.4, "HSE06-D3(BJ)": -3.3, "rev-vdW-DF2": 1.4, "RPBE": 0.4, "ωB97M-V": -2.7}, "spread_in_decades": 4.7}]}]}, "notes": ["A separate search over sites and conformers found no product of this equation alone that lies more than 0.05 eV below this path's.", "HSE06-D3(BJ)'s values are less sure, since the program warned of the surface before the step, the path's start, the saddle and the path's end (dispersion reference change).", "D3's coefficients for Mo switch near these structures, by a step of about 0.15 eV for each such atom, so HSE06-D3(BJ)'s values, and any that build on them, are less sure."], "states": {"about": "All of these are r²SCAN+rVV10's, unless a key names another method. An atom's number is its place in the cell, and a bonded neighbour is any atom within about 1.3 times the sum of the covalent radii, which at a saddle can be a mere contact. Energies count from the surface before the step, with any arriving gas far away. An imaginary wavenumber is from DFT's curvature along a direction that the optimiser's model gave, so its size is a lower limit. Stiff vibrations are the harmonic ones above 1300 cm⁻¹, of the atoms around the reacting bonds alone. A slab's gap and edges are those of the whole thin slab at its k-points, surface states and underside included, so they aren't the material's own. Where a molecule has no bound empty level, its LUMO is a state of its box. The dipole is the whole cell's, and is positive where its positive end is on top.", "in_order": [{"state": "the surface before the step", "is": "a minimum", "lengths_Å": {"O64–Mo55": 1.67}, "bonded_neighbours_Å": {"Mo55": "O64 1.67, O46 1.75, O37 1.93, O43 1.94, O48 2.18, O28 2.40", "O64": "Mo55 1.67"}, "bader_charges_e": {"Mo55": 2.8, "O64": -0.71}, "gap_eV": {"r²SCAN+rVV10": 2.68, "HSE06-D3(BJ)": 3.66}, "band_edges_from_the_vacuum_eV": {"r²SCAN+rVV10": {"highest_filled": -9.24, "lowest_empty": -6.57}, "HSE06-D3(BJ)": {"highest_filled": -9.99, "lowest_empty": -6.33}}, "dipole_e_Å": 0.03}, {"state": "the arriving gas", "is": "a molecule of SO₂Cl₂", "lengths_Å": {"S73–Cl76": 2.03}, "stiff_vibrations_per_cm": [1442], "bonded_neighbours_Å": {"S73": "O75 1.42, O74 1.42, Cl77 2.03, Cl76 2.03", "Cl76": "S73 2.03"}, "bader_charges_e": {"S73": 2.97, "Cl76": -0.21}, "homo_lumo_gap_eV": {"r²SCAN+rVV10": 4.77, "HSE06-D3(BJ)": 5.97}}, {"state": "the path's start", "is": "a minimum", "energy_eV": -0.38, "lengths_Å": {"Cl76–Mo55": 4.57, "S73–O64": 3.46, "S73–Cl76": 2.02, "O64–Mo55": 1.67}, "stiff_vibrations_per_cm": [1428], "bonded_neighbours_Å": {"Mo55": "O64 1.67, O46 1.75, O37 1.93, O43 1.94, O48 2.19, O28 2.39", "O64": "Mo55 1.67", "S73": "O75 1.42, O74 1.42, Cl77 2.02, Cl76 2.02", "Cl76": "S73 2.02"}, "bader_charges_e": {"Mo55": 2.8, "O64": -0.71, "S73": 2.97, "Cl76": -0.18, "sum over the atoms from the gas": 0.02}, "gap_eV": {"r²SCAN+rVV10": 2.48, "HSE06-D3(BJ)": 3.5}, "dipole_e_Å": 0.21}, {"state": "the saddle", "is": "a saddle", "energy_eV": 2.05, "lengths_Å": {"Cl76–Mo55": 2.53, "S73–O64": 1.93, "S73–Cl76": 2.62, "O64–Mo55": 1.8}, "angles_deg": {"S73–Cl76–Mo55": 82, "O64–Mo55–Cl76": 71, "Cl76–S73–O64": 67, "Mo55–O64–S73": 130}, "imaginary_wavenumber_per_cm": 216, "stiff_vibrations_per_cm": [1422], "bonded_neighbours_Å": {"Mo55": "O46 1.72, O64 1.80, O43 1.91, O37 2.06, O48 2.15, O28 2.42, Cl76 2.53", "O64": "Mo55 1.80, S73 1.93", "S73": "O75 1.42, O74 1.42, O64 1.93, Cl77 2.07", "Cl76": "Mo55 2.53"}, "bader_charges_e": {"Mo55": 2.77, "O64": -0.83, "S73": 2.98, "Cl76": -0.39, "sum over the atoms from the gas": -0.02}, "gap_eV": {"r²SCAN+rVV10": 1.98, "HSE06-D3(BJ)": 2.83}, "dipole_e_Å": 0.19}, {"state": "the path's end", "is": "a minimum", "energy_eV": 0.37, "lengths_Å": {"Cl76–Mo55": 2.29, "S73–O64": 1.56, "S73–Cl76": 3.25, "O64–Mo55": 1.98}, "stiff_vibrations_per_cm": [1421], "bonded_neighbours_Å": {"Mo55": "O46 1.71, O43 1.87, O64 1.98, O37 2.10, O48 2.15, Cl76 2.29", "O64": "S73 1.56, Mo55 1.98", "S73": "O75 1.42, O74 1.42, O64 1.56, Cl77 2.04", "Cl76": "Mo55 2.29"}, "bader_charges_e": {"Mo55": 2.73, "O64": -1.24, "S73": 3.5, "Cl76": -0.36, "sum over the atoms from the gas": 0.31}, "gap_eV": {"r²SCAN+rVV10": 1.84, "HSE06-D3(BJ)": 2.78}, "dipole_e_Å": -0.1}]}, "structures": {"about": "Positions in Å of the reacting groups and the atoms that hold them, with the vacuum along +z. The minima and saddles are r²SCAN+rVV10's. The slab is periodic in its plane, so two bonded atoms may be printed a cell apart.", "the path's start": "O28 0.92 0.00 8.19; O37 2.75 -0.01 10.06; O43 -0.93 -0.01 10.02; O46 0.90 2.02 10.38; O48 0.91 -1.90 10.28; Mo55 0.91 0.28 10.56; O64 0.86 0.04 12.21; S73 2.55 2.17 14.35; O74 2.70 2.14 12.94; O75 3.27 1.30 15.21; Cl76 0.59 1.99 14.78; Cl77 2.89 4.07 14.96", "the saddle": "O28 0.90 0.00 8.24; O37 2.77 -0.01 9.93; O43 -0.95 -0.05 10.10; O46 1.04 1.95 10.26; O48 0.91 -1.85 10.32; Mo55 0.86 0.28 10.64; O64 1.69 -0.10 12.19; S73 1.82 0.93 13.82; O74 2.65 1.93 13.25; O75 2.18 -0.23 14.55; Cl76 -0.47 1.24 12.57; Cl77 0.75 1.97 15.26", "the path's end": "O28 0.90 -0.01 8.13; O37 2.73 -0.01 10.03; O43 -0.91 -0.03 10.14; O46 1.06 1.86 10.28; O48 0.87 -1.81 10.25; Mo55 0.80 0.26 10.83; O64 1.82 -0.62 12.29; S73 2.12 -0.73 13.82; O74 2.27 0.56 14.38; O75 3.10 -1.75 13.95; Cl76 -0.26 1.15 12.65; Cl77 0.38 -1.51 14.53"}, "notes_on_the_results": {"doubts": ["Another proposed path, which might be lower, came to nothing in DFT. The path has a hump, at which no saddle was found."]}, "run_times": ["search for a molecule's low forms with the learned potential OrbMol-v2 (5 atoms): 14 s on 8 vCPUs (AMD EPYC).", "search for the step's paths with the learned potential PET-MAD and D3(BJ) (77 atoms): 5,909 s on 16 vCPUs (AMD EPYC).", "r²SCAN+rVV10 relaxation, with the learned potential PET-MAD choosing the steps, 10 runs (72 to 77 atoms): 47 to 495 s each on 16 vCPUs (AMD EPYC, Intel Xeon).", "r²SCAN+rVV10 single point, with a search for lower electronic states, 13 runs (72 to 77 atoms): 60 to 175 s each on 16 vCPUs (AMD EPYC, Intel Xeon).", "r²SCAN+rVV10 relaxation of a molecule in the DFT code, with the learned potential PET-MAD choosing the steps (5 atoms): 28 s on 8 vCPUs (AMD EPYC).", "r²SCAN+rVV10 single point of a molecule in the DFT code, with a search for lower electronic states (5 atoms): 22 s on 8 vCPUs (AMD EPYC).", "r²SCAN+rVV10 search for saddles and their ends in the DFT code, with the learned potential PET-MAD choosing the steps (77 atoms): 5,646 s on 16 vCPUs (Intel Xeon).", "search for the lowest product with the learned potential PET-MAD and D3(BJ) (77 atoms): 279 s on 16 vCPUs (Intel Xeon).", "rev-vdW-DF2 single point of a molecule in the DFT code, with a search for lower electronic states (5 atoms): 23 s on 8 vCPUs (AMD EPYC).", "RPBE single point of a molecule in the DFT code, with a search for lower electronic states (5 atoms): 12 s on 8 vCPUs (AMD EPYC).", "HSE06-D3(BJ) single point of a molecule in the DFT code, with a search for lower electronic states (5 atoms): 20 s on 8 vCPUs (AMD EPYC).", "ωB97M-V single point of a molecule in the DFT code, with a search for lower electronic states (5 atoms): 39 s on 8 vCPUs (AMD EPYC).", "rev-vdW-DF2 single point, with a search for lower electronic states (72 atoms): 39 s on 16 vCPUs (AMD EPYC).", "RPBE single point, with a search for lower electronic states (72 atoms): 32 s on 16 vCPUs (AMD EPYC).", "HSE06-D3(BJ) single point, with a search for lower electronic states (72 atoms): 13 s on one H200.", "ωB97M-V single point, with a search for lower electronic states (72 atoms): 22 s on one H200.", "rev-vdW-DF2 single points on 3 structures in the DFT code, with a search for lower electronic states (77 atoms): 133 s on 16 vCPUs (Intel Xeon).", "RPBE single points on 3 structures in the DFT code, with a search for lower electronic states (77 atoms): 152 s on 16 vCPUs (Intel Xeon).", "HSE06-D3(BJ) single points on 3 structures in the DFT code, with a search for lower electronic states (77 atoms): 55 s on one H200.", "ωB97M-V single points on 3 structures in the DFT code, with a search for lower electronic states (77 atoms): 76 s on one H200.", "r²SCAN+rVV10 force constants by finite differences in the DFT code, 4 runs (72 to 77 atoms): 238 to 768 s each on 16 vCPUs (AMD EPYC).", "r²SCAN+rVV10 force constants by finite differences in the DFT code (5 atoms): 74 s on 8 vCPUs (AMD EPYC)."]}